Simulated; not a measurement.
{"step": "SiH3SiH2* → SiH3* + SiH2*", "covered_by": "Cl*, 6 in the cell, or 4.4 a nm²", "face": "Mo₃Si(110)", "about": "Part of a network of reactions for the thermal atomic layer deposition of Mo3Si on itself. The slab was cut from the crystal at rev-vdW-DF2's lattice (a = 4.891 Å), and is 6.7 Å thick, with its lowest 44% of atoms held and Si outermost. In rev-vdW-DF2 it had the lowest surface energy of 15 endings of 5 low-index faces that aren't polar, each in its smallest cell, at chemical potentials midway between those of the film's equilibria with its two neighbouring solids. In rev-vdW-DF2's tests of this slab with Cl, CO and an adatom, a finer k-mesh than the energies' moved an energy of adsorption by up to 0.008 eV (0.5%), a wider cell (where the site was the same) by 0.005 eV (0.3%), and more held layers by 0.05 eV (3.1%), where the percentages are of those energies' mean size.", "method": "Plane-wave PAW DFT in our DFT code. rev-vdW-DF2 made the structures and vibrations, from starts that learned potentials proposed, and r²SCAN+rVV10, optB88-vdW and RPBE are single points on those structures. optB88-vdW is close kin to rev-vdW-DF2, so their agreement shows little. RPBE has no dispersion, so it binds large fragments too weakly, to the slab and to each other. A star marks what is adsorbed. Energies are electronic, with no zero-point energy unless they say so. PET-MAD ran with D3 dispersion. The slab is Mo48Si24, with its lowest 32 atoms held, in a cell of 1.35 nm² by 22.5 Å, with a dipole correction. Its k-mesh is 2×2 shifted for structures and 3×3 shifted for energies, which are extrapolated from a Gaussian smearing of 0.2 eV. Each energy had a search for lower electronic states. rev-vdW-DF2's also tested for a magnet, and the other methods have spin only where it found one. In a bond or a structure the slab's atoms are marked (s) and the layer's (l), and z is from the slab's highest atom under the layer alone. Atoms count as bonded within 1.22 times the sum of their covalent radii plus 0.1 Å, and hollows of different stacking aren't told apart. Wavenumbers are with the slab held still, so by the reduced mass the stretch of a bond to one of its atoms is too low, by up to about half where that atom is much the lighter. The layer is held still too, so the stretch of a heavy atom's bond to one of its light atoms can be several times too low. The layer's copies are spectators, and whatever the equation names is added to them. Every structure has that same count, which stay whole on the slab but are arranged anew, and its energy is taken against the layer alone, as its own search arranged it, which needn't be the lowest way. What is added can squeeze the spectators into the rest of a small cell, which can cost more than on a wide face at this coverage. Only a metal atom that is added, bare or in a complex, may bond to spectators, and not if one of its ligands is their like. Any other bond to one counts as another species, and so as another step. Whether such a layer would form, or last at a process's temperature, isn't tested here. Each reactant and product is at its lowest found, in a cell of its own with the whole layer.", "the_layer_alone_in_rev-vdW-DF2": {"copies_by_their_bonds": {"Cl to 1 Mo and 1 Si": 6}}, "search": "The learned potential PET-MAD began 18 scans and 40 guesses with the bonds half made, tried tops in 80 further arrangements of the spectators, and refined the lowest. DFT tried 3 of its lowest paths, and a lower one may exist. Moves between sites, of the spectators too, are taken to be faster than the step.", "known_errors": ["Against 15 barriers of small molecules on Ru, Rh, Ir and NiAl, derived from measurements (three are those of functionals that match molecular beams, one of them RPBE), the mean absolute error was 0.41 eV (46% of the mean size) in rev-vdW-DF2, 0.50 (55%) in r²SCAN+rVV10, 0.35 (39%) in optB88-vdW and 0.16 (18%) in RPBE. On average rev-vdW-DF2 put the 7 from the gas 0.56 eV (77%) too low, the 5 splittings on the surface 0.29 eV (31%) too low and the 3 recombinations 0.28 eV (22%) too high. In rev-vdW-DF2, 29 differences between them of over 0.2 eV (0.87 on average) were 58% off, and 86% had the right sign. So rev-vdW-DF2 missed our pass mark (0.2 eV and 25%, with differences under 50% off and 85% right in sign). RPBE met it. Trends between faces are barely tested. No measured case had a halogen, a precursor or a large ligand, or was on Mo or a silicide.", "That check is of clean faces. Among spectators only two values were checked, water's binding among O on Ru and CO's barrier to burning among O on Rh (with 0.44 of a layer, against the measured 0.5), and the mean absolute error was 0.18 eV (20% of the mean size) in rev-vdW-DF2, 0.33 (37%) in r²SCAN+rVV10, 0.18 (21%) in optB88-vdW and 0.27 (30%) in RPBE. These are too few for a pass.", "A lower arrangement may exist. A fragment that is no step's reactant has seldom had such a start.", "Of 161 random states and tops on covered faces, a search twice as long from another seed found one lower by over 0.1 eV for 29 (18%), by 1.12 eV at most, and only a higher one for 25. It found one for 1 of the 2 that had none.", "In 14 random cases with no spin in the narrower cells, VASP's r²SCAN+rVV10 gave the saddles' heights over their two ends within 0.008 eV of this program's on average (1.0% of their mean size), and 0.04 eV at worst."], "outcome": "The top is a saddle that was converged on DFT's forces, with a negative curvature along its mode. DFT relaxations from its two sides gave the structures before and after it. Those could stop at 0.05 eV/Å, so either may be a shelf and no true minimum.", "top_above_the_reactants_eV": {"covered": {"rev-vdW-DF2": 0.33, "r²SCAN+rVV10": 0.33, "optB88-vdW": 0.31, "RPBE": 0.34, "range": "0.03 eV, 9% of their mean size (0.02 eV without RPBE)"}, "clean": {"rev-vdW-DF2": 0.4, "r²SCAN+rVV10": 0.42, "optB88-vdW": 0.39, "RPBE": 0.42}}, "top_above_the_products_eV": {"covered": {"rev-vdW-DF2": 0.87, "r²SCAN+rVV10": 0.97, "optB88-vdW": 0.78, "RPBE": 0.78, "range": "0.19 eV, 22% of their mean size (0.19 eV without RPBE)"}, "clean": {"rev-vdW-DF2": 0.64, "r²SCAN+rVV10": 0.7, "optB88-vdW": 0.58, "RPBE": 0.61}}, "reaction_energy_eV": {"covered": {"rev-vdW-DF2": -0.54, "r²SCAN+rVV10": -0.64, "optB88-vdW": -0.46, "RPBE": -0.44, "range": "0.20 eV, 38% of their mean size (0.18 eV without RPBE)", "signs": "agree"}, "clean": {"rev-vdW-DF2": -0.24, "r²SCAN+rVV10": -0.28, "optB88-vdW": -0.19, "RPBE": -0.2}}, "rise_of_the_top_from_the_clean_face_eV": {"rev-vdW-DF2": -0.15, "r²SCAN+rVV10": -0.19, "optB88-vdW": -0.23, "RPBE": -0.09, "range": "0.14 eV, 85% of their mean size (0.08 eV without RPBE)", "signs": "agree"}, "rates": {"about": "By transition-state theory, at kT/h over the highest in free energy of the top and the two sides, with no tunnelling, diffusion or count of equivalent paths. Where two fragments meet, a constant is per site, and is to be multiplied by both coverages. The adsorbate's atoms vibrate harmonically on a rigid slab, with imaginary modes and those under 50 cm⁻¹ raised to that, which understates the entropy of what is loosely bound. They leave out the layer's own vibrations and the entropy of its arrangements.", "°C": [200, 300, 400], "forward": {"rev-vdW-DF2_zero_point_change_to_the_top_eV": -0.01, "rev-vdW-DF2_prefactor_over_the_top_at_300_°C_per_s": "6.4e+12", "log10_rate_constant_per_s": {"rev-vdW-DF2": [9.4, 10.0, 10.5], "r²SCAN+rVV10": [9.4, 10.0, 10.5], "optB88-vdW": [9.5, 10.1, 10.6], "RPBE": [9.3, 9.9, 10.4], "range": [0.2, 0.2, 0.2], "range_without_RPBE": [0.1, 0.1, 0.1]}}, "backward": {"rev-vdW-DF2_zero_point_change_to_the_top_eV": 0.01, "rev-vdW-DF2_prefactor_over_the_top_at_300_°C_per_s": "8.8e+12", "log10_rate_constant_per_s": {"rev-vdW-DF2": [3.5, 5.2, 6.4], "r²SCAN+rVV10": [2.5, 4.3, 5.6], "optB88-vdW": [4.5, 6.0, 7.0], "RPBE": [4.5, 6.0, 7.0], "range": [2.0, 1.7, 1.4], "range_without_RPBE": [2.0, 1.7, 1.4]}}}, "in_rev-vdW-DF2": {"apart": {"SiH3SiH2*": "Si to 2 Mo and 1 Si; H to 1 Mo (×2); Si to 2 Mo and 2 Si", "SiH2*": "Si to 2 Mo and 2 Si; H to 1 Mo", "SiH3*": "Si to 2 Mo and 2 Si; H to 1 Mo (×2)"}, "along_the_path": {"before": {"eV_against_the_top_on_the_structures_mesh": -0.32, "parting_Si1–Si4_Å": 2.7, "bonded": "Si to 2 Mo and 1 Si; H to 1 Mo (×2); Si to 2 Mo and 2 Si"}, "top": {"eV_against_the_top_on_the_structures_mesh": 0.0, "parting_Si1–Si4_Å": 3.29, "bonded": "Si to 2 Mo and 2 Si; H to 1 Mo (×2); Si to 2 Mo and 1 Si"}, "after": {"eV_against_the_top_on_the_structures_mesh": -0.11, "parting_Si1–Si4_Å": 3.68, "bonded": "Si to 2 Mo and 2 Si; H to 1 Mo (×2); Si to 1 Mo and 1 Si"}}, "at_the_top": {"bonds_to_the_slab_Å": {"Si1–Mo(s)": [2.47, 2.52], "Si1–Si(s)": [2.51, 2.56], "H2–Mo(s)": [1.79], "Si4–Si(s)": [2.41], "Si4–Mo(s)": [2.63, 3.14], "H7–Mo(s)": [1.84]}, "own_bonds_Å": {"Si1–H2": 1.75, "Si1–H3": 1.49, "Si4–H5": 1.49, "Si4–H6": 1.5, "Si4–H7": 1.65}, "bader_charge_e": -0.26, "bader_charges_e": {"Si1": 0.92, "H2": -0.48, "H3": -0.59, "Si4": 1.7, "H5": -0.65, "H6": -0.61, "H7": -0.55}, "work_function_eV": {"the_layer_alone": 5.11, "with_it": 5.09}, "wavenumbers_cm-1": "85i 129 148 230 277 335 367 453 518 551 568 621 645 964 973 1288 1458 1639 2077 2124 2153", "to_the_nearest_spectators_Å": ["H6–Cl(l) 3.14", "H7–Cl(l) 3.50", "H2–Cl(l) 3.66"], "structure_Å": "Si1 0.00 0.00 1.39; H2 -0.62 1.63 1.28; H3 -0.11 0.04 2.88; Si4 2.53 -2.07 1.78; H5 1.91 -1.12 2.74; H6 3.09 -3.15 2.66; H7 3.98 -1.39 1.36; Mo(s) 0.46 -1.50 -0.51; Mo(s) -0.38 1.62 -0.50; Si(s) -1.96 -0.65 -0.03; Si(s) 2.04 0.69 0.00; Mo(s) 3.66 -1.27 -0.45; Si(s) 2.05 -3.53 -0.08; Cl(l) 4.97 -5.47 1.67; Cl(l) 7.12 -2.90 1.67; Cl(l) -3.08 4.31 1.67"}}, "doubts": ["Some of these results are doubtful; see the notes after them."], "notes_on_the_results": {"doubts": ["In rev-vdW-DF2 1 of 5 starts of SiH3SiH2* didn't stay as they were. The lowest of those became SiH3SiH* + H*, 0.59 eV above the given state, which may be short-lived."]}, "run_times": ["a search for a fragment's layers with the learned potential PET-MAD (92 atoms): 3,029 s on 16 vCPUs (AMD EPYC).", "anneals by molecular dynamics, and relaxations with a learned potential, and not DFT (78 atoms): 100 s on one shared H100.", "relaxations with a learned potential, and not DFT (78 atoms): 1 s on one shared H100.", "rev-vdW-DF2 relaxation of a slab in our DFT code, 5 runs (78 atoms): 51 to 77 s each on 16 vCPUs (AMD EPYC).", "rev-vdW-DF2 single point on a slab in our DFT code, with a search for lower electronic states, 3 runs (78 to 85 atoms): 28 to 274 s each on 16 vCPUs (AMD EPYC).", "a search for a fragment's poses with the learned potential PET-MAD (79 atoms): 148 s on 16 vCPUs (AMD EPYC).", "a search for a step's saddles with the learned potential PET-MAD, 2 runs (79 to 85 atoms): 647 to 1,634 s each on 16 vCPUs (AMD EPYC).", "a search for a fragment's poses among spectators with the learned potential PET-MAD (85 atoms): 259 s on 16 vCPUs (Intel Xeon).", "rev-vdW-DF2 search for a saddle and its ends in our DFT code, with the learned potential PET-MAD choosing the steps (85 atoms): 374 s on 16 vCPUs (AMD EPYC).", "r²SCAN+rVV10 single point on a slab in our DFT code, with a search for lower electronic states, 2 runs (78 to 85 atoms): 134 to 502 s each on 16 vCPUs (AMD EPYC, Intel Xeon).", "optB88-vdW single point on a slab in our DFT code, with a search for lower electronic states, 2 runs (78 to 85 atoms): 61 to 93 s each on 16 vCPUs (AMD EPYC, Intel Xeon).", "RPBE single point on a slab in our DFT code, with a search for lower electronic states, 2 runs (78 to 85 atoms): 48 to 54 s each on 16 vCPUs (AMD EPYC).", "rev-vdW-DF2 force constants of an adsorbate by finite differences in our DFT code, 2 runs (85 atoms): 279 to 906 s each on 16 vCPUs (AMD EPYC, Intel Xeon)."]}